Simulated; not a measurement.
{"formula": "BaMg2Bi2", "space_group": "Fddd", "property": "electric field gradients and quadrupole couplings", "method": {"name": "r²SCAN+rVV10", "program": "dft", "known_error": "In our tests on 74 crystals, 83 quadrupole couplings of various elements lay typically 10% from the measured ones, and within 25% four times in five, though small ones can be far off."}, "notes": ["The gradients are for atoms at rest. Vzz is the tensor's principal value of largest size. A coupling is the size of eQVzz/h, for the isotope's tabulated quadrupole moment Q (Stone, IAEA, INDC(NDS)-0833, 2021, and for Bi arXiv:2503.19488). The gradients are calculated with harder PAW data than usual, which can change the gradients at elements other than Bi by about a tenth.", "Spin–orbit coupling is left out, which can move the gradients at and beside Bi. In our tests it moved some heavy elements' by next to nothing, and Bi's in Bi₂Se₃ by over half.", "The remaining notes are on the crystal's structure and ground state.", "The ground state's two gaps alone don't show whether spin–orbit coupling has inverted the bands.", "Without spin–orbit coupling, the gap in r²SCAN+rVV10 of a compound of Pb, Bi or Po can be far wider than the real one, as it is in PbTe and Bi₂Te₃.", "With spin–orbit coupling a gap in r²SCAN+rVV10 is usually too narrow, unless the bands are inverted, so it needn't be nearer the real one than the gap without."], "caution": "Some of these results are doubtful; see the notes after them.", "values": {"sites": {"Ba": {"Vzz_1e21_V_per_m2": -5.31, "asymmetry": 0.89, "isotope": "137Ba", "quadrupole_coupling_size_MHz": 30.3, "highest_NQR_line_MHz": 17.0}, "Mg": {"Vzz_1e21_V_per_m2": -0.31, "asymmetry": 0.1, "isotope": "25Mg", "quadrupole_coupling_size_MHz": 1.49, "highest_NQR_line_MHz": 0.447}, "Bi": {"Vzz_1e21_V_per_m2": -8.0, "asymmetry": 0.19, "Vzz_axis": "at 39° to its shortest bond (to Mg)", "isotope": "209Bi", "quadrupole_coupling_size_MHz": 81.7, "highest_NQR_line_MHz": 13.6}}}, "structure": {"origin_choice": 2, "cell": {"a": 9.778, "b": 11.835, "c": 11.981}, "sites": [["Ba", "8a", 0.125, 0.125, 0.125], ["Mg", "16f", 0.125, 0.4934, 0.125], ["Bi", "16g", 0.125, 0.125, 0.4161]], "relaxed_in": "r²SCAN+rVV10", "starting_structure": "a calculated one from the Alexandria database"}, "ground_state": {"method": "r²SCAN+rVV10", "program": "dft", "energy_above_hull_meV_per_atom": 87, "magnetic_order": "none"}, "notes_on_the_results": {"notes": ["By Löwdin's projections, Bi's p orbital along the axis of Vzz holds 1.58 electrons, and the two across it 1.52 each on average. These counts move charge from anions to cations, so they compare only between sites with like neighbours, and to about 0.03 electron. In our tests an imbalance of under 0.2 electron followed the gradient poorly.", "Where the asymmetry is near 1, Vzz's sign and axis say little.", "The remaining notes are on the crystal's structure and ground state.", "The crystal lies 87 meV per atom above another structure of this formula, a measured one (COD 7221204) in space group P-3m1."]}, "run_times": {"this_property": ["r²SCAN+rVV10 single point with electric field gradients (10 atoms, 5×5×5 k-mesh, 800 eV cutoff): 1.8 min on 4 vCPUs (Intel Xeon).", "r²SCAN+rVV10 single point (10 atoms, 5×5×5 k-mesh): 39 s on 4 vCPUs (Intel Xeon).", "Together these used 9.9 vCPU-minutes."]}}